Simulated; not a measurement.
{"formula": "La2Ni4AgGe3", "space_group": "P-4m2", "property": "plasma frequency and Fermi velocity", "method": {"name": "r²SCAN", "program": "The DFT code and BoltzTraP2 26.3.1", "known_error": "In our tests on 28 metals, its plasma frequencies missed the measured ones by 13% in the median and were mostly too high, most of all in the magnets Fe and FeSn, at 1.7 and 2.6 times the measured."}, "notes": ["BoltzTraP2 interpolated the bands from 300 irreducible k-points. The sums over the Fermi surface are at 300 K, without spin–orbit coupling. The plasma frequency is Drude's, unscreened. All electrons are taken to have one mean free path λ, which isn't calculated. Correlations that make electrons heavier are left out."], "values": {"plasma_frequency_eV": 3.94, "rms_fermi_velocity_1e5_m_per_s": 3.85, "resistivity_times_mean_free_path_1e-16_ohm_m2": 13.2, "lowest_plasma_frequency_eV": 2.97, "highest_plasma_frequency_eV": 4.34, "resistivity_times_mean_free_path_along_best_axis_1e-16_ohm_m2": 11.0, "resistivity_times_mean_free_path_along_worst_axis_1e-16_ohm_m2": 22.7}, "structure": {"cell": {"a": 4.242, "c": 9.697}, "sites": [["La", "2g", 0, 0.5, 0.2456], ["Ni", "1a", 0, 0, 0], ["Ni", "1b", 0.5, 0.5, 0], ["Ni", "2g", 0, 0.5, 0.6373], ["Ag", "1c", 0.5, 0.5, 0.5], ["Ge", "1d", 0, 0, 0.5], ["Ge", "2g", 0, 0.5, 0.8803]], "relaxed_in": "r²SCAN", "starting_structure": "a calculated one from the Alexandria database"}, "ground_state": {"method": "r²SCAN", "program": "dft", "energy_above_hull_meV_per_atom": 39, "magnetic_order": "none"}, "notes_on_the_results": {"notes": ["The plasma frequency is 4.34 eV in the ab plane and 2.97 along c, with a root mean square of 3.94. On their own k-mesh, these sums have 0.70 states per eV and atom at the Fermi level.", "The resistivity times λ is 11.0 × 10⁻¹⁶ Ω m² in the ab plane and 22.7 along c, with a harmonic mean of 13.2."]}, "run_times": {"this_property": ["r²SCAN single point with band energies (10 atoms, 256 k-points, bands at 56 k-points): 28 s on 4 vCPUs (AMD EPYC).", "r²SCAN single point with band energies, 4 runs (10 atoms, 256 k-points): from 16 s (bands at 126 k-points) to 33 s (bands at 320 k-points) on 16 vCPUs (AMD EPYC), summing to 1.7 min.", "BoltzTraP2, band interpolation and Boltzmann transport, 3 runs (10 atoms, 7 bands): from 4 s (56 irreducible k-points) to 4 s (300 irreducible k-points) on 4 vCPUs (AMD EPYC), summing to 12 s.", "Together these used 30 vCPU-minutes."]}}